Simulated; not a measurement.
{"formula": "NaCrGe2O6", "space_group": "C2/c", "property": "band gap and magnetic moments under pressure", "method": {"name": "r²SCAN+U (U = 1 eV on Cr), from cells of slightly less and more volume with the shape and atoms relaxed, at 0 K", "program": "dft", "known_error": "In our tests of r²SCAN on nine mostly stiff crystals without moments, the gap's dE/d ln V was on average 1.0 eV from the measured one and its dE/dP 7 meV per GPa, though a soft crystal's error per GPa can be many times that, and those tests say nothing of a magnet's slopes."}, "notes": ["The remaining notes are on the crystal's structure and ground state.", "In our tests on oxides, the gap in r²SCAN with a U missed measured ones by 0.5 eV on average, and was about as often too wide as too narrow.", "r²SCAN+U can choose the wrong magnetic order, or give one to a crystal that really has none."], "caution": "Some of these results are doubtful; see the notes after them.", "values": {"gap_slope_with_pressure_meV_per_GPa": 32.7, "gap_slope_with_log_volume_eV": -3.05, "least_direct_gap_slope_with_log_volume_eV": null, "log_moment_slope_with_log_volume": 0.08, "hydrostatic_bulk_modulus_GPa": 93.4}, "structure": {"cell": {"a": 9.94, "b": 8.828, "c": 5.461, "beta": 107.35}, "sites": [["Na", "4e", 0, 0.1955, 0.25], ["Cr", "4e", 0, 0.588, 0.25], ["Ge", "8f", 0.2097, 0.0967, 0.772], ["O", "8f", 0.1055, 0.4176, 0.1285], ["O", "8f", 0.1369, 0.0167, 0.9975], ["O", "8f", 0.1394, 0.2739, 0.6849]], "relaxed_in": "r²SCAN+U (U = 1 eV on Cr)", "starting_structure": "a measured one from the Crystallography Open Database"}, "ground_state": {"method": "r²SCAN+U", "program": "dft", "energy_above_hull_meV_per_atom": 0, "band_gap_eV": 2.96, "magnetic_order": "ferromagnetic", "kind_of_order_is_decided_in_this_method": false}, "notes_on_the_results": {"notes": ["With 2% less and more volume (steps of 0.02 in ln V), and the shape and atoms relaxed, in the same magnetic order, the pressure changes by +1.92 and −1.82 GPa, which is a bulk modulus of 93.4 GPa. Each 1% of volume changes a by 0.36%, b by 0.37% and c by 0.48%, and the angles too.", "The r²SCAN+U gap changes by +57 meV when squeezed and by −65 meV when stretched, so dE/d ln V is −3.05 eV and dE/dP is 32.7 meV per GPa.", "The least direct gap changes by +41 meV when squeezed and by −50 meV when stretched. Those make no single slope. The squeezed side alone gives a dE/d ln V of −2.07 eV and the stretched side −2.49, and neither counts as a result.", "The integral of the spin density's size, which is 0.32 μB per atom, changes by −0.17% when squeezed and by +0.16% when stretched, so d ln m/d ln V is 0.08. The net moment doesn't change.", "The remaining notes are on the crystal's structure and ground state.", "The magnetic order is undecided, since the lowest states are too close to rank with confidence.", "The gap depends on the order: in r²SCAN+U and on the same k-points, another state, with opposed spins and no net moment, has a gap that is 0.12 eV wider."]}, "run_times": {"this_property": ["r²SCAN+U relaxation in a fixed cell, 7 runs (20 atoms, 168 k-points, spin-polarised): from 32 s (3 steps) to 90 s (5 steps) on 16 vCPUs (AMD EPYC), summing to 5.4 min.", "r²SCAN+U single point with band energies, 3 runs (20 atoms, 168 k-points, bands at 62 k-points, spin-polarised): 23 to 27 s each on 16 vCPUs (AMD EPYC), summing to 76 s.", "Together these used 1.8 vCPU-hours."]}}